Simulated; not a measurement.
{"formula": "MnScO3", "space_group": "P2_1/c", "property": "a calculation that gave no result", "of": {"calculation": "magnetocrystalline anisotropy", "settings": {"functional": "r2SCAN", "self-consistent": false}}, "method": {"name": "magnetocrystalline anisotropy, for the crystal as relaxed in r²SCAN+U (U = 1.7 eV on Mn)", "program": "dft"}, "notes": ["The remaining notes are on the crystal's structure and ground state.", "A real form can lie above another if it is made at high pressure or temperature. DFT can also misrank two forms, as r²SCAN puts rutile above anatase, and hcp Co above bcc.", "In our tests on oxides, the gap in r²SCAN with a U missed measured ones by 0.5 eV on average, and was about as often too wide as too narrow.", "r²SCAN+U can choose the wrong magnetic order, or give one to a crystal that really has none."], "caution": "The crystal's structure or ground state is in some doubt; see the notes after the results.", "structure": {"cell": {"a": 5.058, "b": 5.372, "c": 8.958, "beta": 120.02}, "sites": [["Mn", "2a", 0, 0, 0], ["Mn", "2d", 0.5, 0, 0.5], ["Sc", "4e", 0.205, 0.0726, 0.73], ["O", "4e", 0.1299, 0.1879, 0.4485], ["O", "4e", 0.197, 0.6804, 0.4016], ["O", "4e", 0.4239, 0.0758, 0.2732]], "relaxed_in": "r²SCAN+U (U = 1.7 eV on Mn)", "starting_structure": "a calculated one from the Materials Project"}, "ground_state": {"method": "r²SCAN+U", "program": "dft", "energy_above_hull_meV_per_atom": 51, "magnetic_order": "ferromagnetic", "kind_of_order_is_decided_in_this_method": false}, "notes_on_the_results": {"notes": ["The anisotropy is not settled, since the spins' response to spin–orbit coupling comes out unstable. An unstable response may be the method's fault, or the calculated collinear order may be no minimum.", "The remaining notes are on the crystal's structure and ground state.", "The crystal lies 51 meV per atom above another structure of this formula, one from the Materials Project in space group P6_3cm.", "The magnetic order is undecided, since the lowest states are too close to rank with confidence.", "The gap depends on the order: in r²SCAN+U and on the same k-points, another state, with opposed spins and no net moment, has a gap that is 0.35 eV wider."]}, "run_times": {"this_calculation": ["r²SCAN single point with force-theorem magnetic anisotropy, stopped by an error, 3 runs (20 atoms, 54 k-points, spin-polarised): 26 to 47 s each on 16 vCPUs (AMD EPYC), summing to 1.7 min."]}}